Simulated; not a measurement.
{"formula": "NaCuF3", "space_group": "P2_1/c", "property": "band gap and magnetic moments under pressure", "method": {"name": "r²SCAN, from cells of slightly less and more volume with the shape and atoms relaxed, at 0 K", "program": "dft", "known_error": "In our tests of r²SCAN on nine mostly stiff crystals without moments, the gap's dE/d ln V was on average 1.0 eV from the measured one and its dE/dP 7 meV per GPa, though a soft crystal's error per GPa can be many times that, and those tests say nothing of a magnet's slopes."}, "notes": ["The remaining notes are on the crystal's structure and ground state.", "r²SCAN can choose the wrong magnetic order, or give one to a crystal that really has none."], "caution": "Some of these results are doubtful; see the notes after them.", "values": {"gap_slope_with_pressure_meV_per_GPa": -21.0, "gap_slope_with_log_volume_eV": 1.3, "least_direct_gap_slope_with_log_volume_eV": 1.33, "log_moment_slope_with_log_volume": 0.08, "hydrostatic_bulk_modulus_GPa": 61.7}, "structure": {"cell": {"a": 5.319, "b": 5.525, "c": 9.337, "beta": 121.98}, "sites": [["Na", "4e", 0.2164, 0.0626, 0.7388], ["Cu", "2a", 0, 0, 0], ["Cu", "2d", 0.5, 0, 0.5], ["F", "4e", 0.1378, 0.2098, 0.4502], ["F", "4e", 0.2183, 0.6898, 0.4321], ["F", "4e", 0.3873, 0.0421, 0.2755]], "relaxed_in": "r²SCAN", "starting_structure": "a calculated one from the Materials Project"}, "ground_state": {"method": "r²SCAN", "program": "dft", "energy_above_hull_meV_per_atom": 0, "band_gap_eV": 0.98, "magnetic_order": "antiferromagnetic"}, "notes_on_the_results": {"notes": ["With 2% less and more volume (steps of 0.02 in ln V), and the shape and atoms relaxed, in the same magnetic order, the pressure changes by +1.32 and −1.15 GPa, which is a bulk modulus of 61.7 GPa. Each 1% of volume changes a by 0.33%, b by 0.17% and c by 0.37%, and the angles too.", "The r²SCAN gap changes by −23 meV when squeezed and by +28 meV when stretched, so dE/d ln V is 1.30 eV and dE/dP is −21.0 meV per GPa.", "The least direct gap changes by −24 meV when squeezed and by +29 meV when stretched, so its dE/d ln V is 1.33 eV and its dE/dP is −21.5 meV per GPa.", "The integral of the spin density's size, which is 0.19 μB per atom, changes by −0.16% when squeezed and by +0.14% when stretched, so d ln m/d ln V is 0.08.", "In this method a strain lowers the structure's energy, so it is mechanically unstable, and these results are for it with its symmetry kept.", "The remaining notes are on the crystal's structure and ground state.", "Without a U, the gap in r²SCAN of a compound with moments on an open d shell can be several times too narrow."]}, "run_times": {"this_property": ["r²SCAN relaxation in a fixed cell, 9 runs (20 atoms, 168 k-points, spin-polarised): from 36 s (1 step) to 99 s (5 steps) on 16 vCPUs (AMD EPYC), summing to 8.8 min.", "r²SCAN single point with band energies, 3 runs (20 atoms, 168 k-points, spin-polarised): from 31 s (bands at 94 k-points) to 40 s (bands at 100 k-points) on 16 vCPUs (AMD EPYC), summing to 1.8 min.", "Together these used 2.8 vCPU-hours."]}}